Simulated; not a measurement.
{"formula": "Sc2MgAu4Sn", "space_group": "R-3m", "property": "orbital make-up of the electronic states", "method": {"name": "r²SCAN, with Löwdin's projections of the states", "program": "our DFT code", "known_error": "In our tests on 61 crystals, our DFT code and VASP agreed within 0.05 eV on a centre and 1 point on a share nine times in ten, but another choice of orbitals often changes a share by 10 to 60% of itself, and typically moves a centre by 0.1 eV, or by 0.3 for an early metal's d and 0.7 for a metal's p."}, "notes": ["Our DFT code projects the states on free atoms' orbitals, made orthogonal by Löwdin's method, and our own script averages over energy, so counts and shares are approximate.", "A shell's centre is the mean energy of the middle 80% of its filled states, over all its element's atoms, and its marks are the means around their 10% and 90% points. Its count includes its share of the bonds, so a formally empty shell has one too.", "Energies are from the Fermi level, and states are counted down to −12 eV, or −17 for Sc 3d, Sn 5s and Sn 5p. A shell may have gaps between its marks, so its centre is a mean and needn't be a level. Weight in a distant band can pull a mark far out, and the centre too.", "Densities of states are of both spins, and are converged to about 5%, except beside narrow peaks and in dips. Those at the Fermi level are averaged over about 0.1 eV, so beside a steep edge they take in its tail.", "The rest of the states lies in shells that aren't named, such as most elements' outer s, or in no orbital, as between the atoms. Most metals' empty p shells aren't projected on, so their neighbours' counts and shares take in part of that weight.", "The d shell of Sc is wide enough to take in part of the neighbours' states, so its weight in the filled states and at the Fermi level can be too high.", "These states are calculated without spin–orbit coupling, which would split Au 5d and Sn 5p."], "structure": {"cell": {"a": 4.727, "c": 23.521}, "sites": [["Sc", "6c", 0, 0, 0.2471], ["Mg", "3a", 0, 0, 0], ["Au", "6c", 0, 0, 0.1172], ["Au", "6c", 0, 0, 0.3669], ["Sn", "3b", 0, 0, 0.5]], "relaxed_in": "r²SCAN", "starting_structure": "a calculated one from the Alexandria database"}, "values": {"filled_shells": {"Sc 3d": {"electrons_per_atom": 2.0, "centre_eV": -2.56, "lower_mark_eV": -6.1, "upper_mark_eV": -0.2}, "Au 5d": {"electrons_per_atom": 9.7, "centre_eV": -5.13, "lower_mark_eV": -6.1, "upper_mark_eV": -3.8}, "Sn 5s": {"electrons_per_atom": 1.6, "centre_eV": -7.77, "lower_mark_eV": -9.9, "upper_mark_eV": -2.5}, "Sn 5p": {"electrons_per_atom": 3.3, "centre_eV": -3.49, "lower_mark_eV": -6.8, "upper_mark_eV": -0.7}}, "states_at_the_fermi_level_per_eV_per_atom": 0.48, "mean_states_per_eV_per_atom_in_ranges_from_the_fermi_level": {"−1.5 to 0 eV": 0.39, "−0.3 to 0 eV": 0.39, "0 to 0.3 eV": 0.41, "0 to 1.5 eV": 0.42}, "shares_at_the_fermi_level_percent": {"Sc 3d": 52, "Au 5d": 8, "Sn 5p": 7, "Sn 5s": 1, "the rest": 32}, "states_at_the_fermi_level_per_eV_per_atom_of_its_element": {"Sc 3d": 0.99, "Au 5d": 0.075, "Sn 5s": 0.02, "Sn 5p": 0.28}}, "ground_state": {"method": "r²SCAN", "program": "our DFT code", "energy_above_hull_meV_per_atom": 88, "magnetic_order": "none"}, "notes_on_the_results": {"notes": ["Within 1.5 eV of the Fermi level the density of states, per eV and atom and averaged over about 0.1 eV, is highest (0.93) at the upper end of that range. Within 1.5 eV of the Fermi level it is lowest (0.30) at +0.50 eV."]}, "run_times": {"this_property": ["Our DFT code, r²SCAN single point with density of states (8 atoms, 9×9×9 k-mesh, 16×16×16 k-mesh for the density of states): 25 s on 16 vCPUs (AMD EPYC)."]}}